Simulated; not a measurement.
{"formula": "RbNa2Cu3As2", "space_group": "R-3m", "property": "effective masses", "method": {"name": "r²SCAN without spin–orbit coupling or phonons, as the bare bands' conductivity masses, averaged over each edge's carriers at 300 K", "program": "The DFT code and BoltzTraP2 26.3.1"}, "notes": ["A carrier's mass is the harmonic mean over directions.", "The distance to the next band is the least at one k-point, among the states within 0.1 eV of the edge.", "Spin–orbit coupling splits a degenerate valence top, and can make the holes' density-of-states mass lighter.", "Coordinates of k are in the reciprocal axes of the conventional cell."], "caution": "Some of these results are doubtful; see the notes after them.", "values": {"electron_mass_mₑ": 0.22, "electron_masses_by_direction_mₑ": {"in the ab plane": 0.15, "along c": 1.3}, "electron_density_of_states_mass_mₑ": 0.29, "effective_density_of_conduction_states_at_300_K_per_cm3": 3.9e+18, "conduction_bottom_at": "zone-boundary point k = (0, 0, 1.5)", "distance_to_the_next_conduction_band_eV": 1.26, "hole_mass_mₑ": 0.5, "hole_masses_by_direction_mₑ": {"in the ab plane": 0.38, "along c": 1.3}, "hole_density_of_states_mass_mₑ": 0.91, "effective_density_of_valence_states_at_300_K_per_cm3": 2.2e+19, "valence_top_at": "zone-boundary point k = (0, 0, 1.5)", "distance_to_the_next_valence_band_eV": 0.0}, "structure": {"cell": {"a": 5.352, "c": 20.884}, "sites": [["Rb", "3a", 0, 0, 0], ["Na", "6c", 0, 0, 0.4173], ["Cu", "9d", 0.5, 0, 0.5], ["As", "6c", 0, 0, 0.2512]], "relaxed_in": "r²SCAN", "starting_structure": "a calculated one, made by putting other elements into a structure from the Materials Project or the Crystallography Open Database and relaxing it with the learned potential PET-OMat"}, "ground_state": {"method": "r²SCAN", "program": "dft", "energy_above_hull_meV_per_atom": 0, "magnetic_order": "none"}, "notes_on_the_results": {"notes": ["Two bands meet at the valence top, to within 5 meV.", "The gap of these bands, 0.64 eV, is well under HSE06's with spin–orbit coupling, 1.16, so a light band's mass is probably too light.", "The remaining notes are on the crystal's structure and ground state.", "At its size, the gap in r²SCAN is typically 20 to 40% too narrow, by our tests, and can be under half the real one."], "on_the_method": {"known_error": "These bands' gap is far from HSE06's, which our tests don't cover, and a light band's mass can then be off by a factor of two or more."}}, "run_times": {"this_property": ["r²SCAN single point with band energies (8 atoms, 196 k-points, bands at 40 k-points): 14 s on 4 vCPUs (Intel Xeon).", "r²SCAN single point with band energies, 5 runs (8 atoms, 196 k-points): from 5 s (bands at 320 k-points) to 19 s (bands at 253 k-points) on 16 vCPUs, summing to 69 s.", "BoltzTraP2, band interpolation and Boltzmann transport (8 atoms, 3 bands, 587 irreducible k-points): 19 s on 4 vCPUs (AMD EPYC).", "Together these used 21 vCPU-minutes."]}}